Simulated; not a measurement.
{"formula": "Sr3Sn4", "space_group": "Immm", "property": "electric field gradients and quadrupole couplings", "method": {"name": "r²SCAN", "program": "dft", "known_error": "In our tests on 74 crystals, 83 quadrupole couplings of various elements lay typically 10% from the measured ones, and within 25% four times in five, though small ones can be far off."}, "notes": ["The gradients are for atoms at rest. Vzz is the tensor's principal value of largest size. A coupling is the size of eQVzz/h, for the isotope's tabulated quadrupole moment Q (Stone, IAEA, INDC(NDS)-0833, 2021). A site's number counts its element's sites in the structure's order.", "Spin–orbit coupling is left out, which can move the gradients at and beside Sn. In our tests it moved some heavy elements' by next to nothing, and Bi's in Bi₂Se₃ by over half."], "caution": "Some of these results are doubtful; see the notes after them.", "values": {"sites": {"Sr1": {"Vzz_1e21_V_per_m2": -2.37, "asymmetry": 0.32, "Vzz_axis": "along a", "isotope": "87Sr", "quadrupole_coupling_size_MHz": 17.4, "highest_NQR_line_MHz": 2.88}, "Sr2": {"Vzz_1e21_V_per_m2": 1.62, "asymmetry": 0.78, "Vzz_axis": "along c (towards a neighbouring Sn)", "isotope": "87Sr", "quadrupole_coupling_size_MHz": 12.0, "highest_NQR_line_MHz": 1.9}, "Sn1": {"Vzz_1e21_V_per_m2": -17.1, "asymmetry": 0.27}, "Sn2": {"Vzz_1e21_V_per_m2": -18.9, "asymmetry": 0.31}}}, "structure": {"cell": {"a": 4.546, "b": 5.037, "c": 21.034}, "sites": [["Sr", "2a", 0, 0, 0], ["Sr", "4j", 0.5, 0, 0.182], ["Sn", "4i", 0, 0, 0.4304], ["Sn", "4j", 0.5, 0, 0.3447]], "relaxed_in": "r²SCAN", "starting_structure": "a guess, made by putting other elements into a known structure and scaling its cell"}, "ground_state": {"method": "r²SCAN", "program": "dft", "energy_above_hull_meV_per_atom": 64, "magnetic_order": "none"}, "notes_on_the_results": {"notes": ["At Sn1 and Sn2, a coarser mesh of k-points may change the gradient by up to a quarter, or by 0.04 × 10²¹ V/m² where it is small.", "The remaining notes are on the crystal's structure and ground state.", "Another structure of this formula, one from Alexandria in space group Cmcm, lies 7 meV per atom below the crystal."]}, "run_times": {"this_property": ["r²SCAN single point with electric field gradients, 2 runs (7 atoms): 13 s (784 k-points) and 23 s (1,728 k-points) on 16 vCPUs (Intel Xeon)."]}}